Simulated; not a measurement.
{"formula": "Ti5CoSn3", "space_group": "P6_3/mcm", "property": "Bader charges", "method": {"name": "r²SCAN, with Bader's analysis of the density", "program": "our DFT code", "known_error": "In our tests on over 100 crystals, our DFT code's and VASP's mean charges of an element differed by 0.01 e in the median, and by about 0.3 e at most, in perchlorates, where our DFT code's match a calculation with all the electrons."}, "notes": ["Sites are numbered by element in the order of the structure's list, and are given only where an element's atoms differ by 0.05 e or more.", "A Bader charge is not an oxidation state: in a salt it's usually smaller, and in an alloy it also counts how the atoms share the space.", "Our own script averages the atoms' charges, and gives any maximum of the density on a bond between two like atoms of a non-metal or metalloid to those atoms.", "Electrons between the atoms, as in an electride, count as an atom's unless the density has a maximum there.", "The values leave out spin–orbit coupling.", "The remaining notes are on the crystal's structure and ground state.", "r²SCAN puts the magnetic metals Cr, Fe and Co too low in energy beside many of their compounds, so one that has been made can seem unstable, most of all where that element is among its competing phases.", "r²SCAN can give a metal moments that are too large, or that the real one lacks, and can choose the wrong order."], "structure": {"cell": {"a": 8.186, "c": 5.485}, "sites": [["Ti", "4d", "1/3", "2/3", 0], ["Ti", "6g", 0.2552, 0, 0.25], ["Co", "2b", 0, 0, 0], ["Sn", "6g", 0.6095, 0, 0.25]], "relaxed_in": "r²SCAN", "starting_structure": "a calculated one from the Materials Project"}, "values": {"mean_charges_e": {"Ti": 1.11, "Co": -1.2, "Sn": -1.44}, "charges_of_unlike_sites_e": {"Ti1": 0.97, "Ti2": 1.2}, "mean_basin_volumes_Å3": {"Ti": 12.0, "Co": 17.6, "Sn": 27.2}}, "ground_state": {"method": "r²SCAN", "program": "our DFT code", "energy_above_hull_meV_per_atom": 10, "magnetic_order": "ferrimagnetic"}, "run_times": {"this_property": ["Our DFT code, r²SCAN single point with Bader charges (18 atoms, 360 k-points, spin-polarised): 64 s on 16 vCPUs (AMD EPYC)."]}}